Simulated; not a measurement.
{"formula": "CsPt(HF2)F4", "space_group": "C2", "property": "orbital make-up of the electronic states", "method": {"name": "r²SCAN, with Löwdin's projections of the states", "program": "our DFT code", "known_error": "In our tests on 61 crystals, our DFT code and VASP agreed within 0.05 eV on a centre and 1 point on a share nine times in ten, but another choice of orbitals often changes a share by 10 to 60% of itself, and typically moves a centre by 0.1 eV, or by 0.3 for an early metal's d and 0.7 for a metal's p."}, "notes": ["Our DFT code projects the states on free atoms' orbitals, made orthogonal by Löwdin's method, and our own script averages over energy, so counts and shares are approximate.", "A shell's centre is the mean energy of the middle 80% of its filled states, over all its element's atoms, and its marks are the means around their 10% and 90% points. Its count includes its share of the bonds, so a formally empty shell has one too.", "What a shell has below the lowest energy that is counted, as in the 2s bands of N, O and F, is left out, so its count can be short.", "Energies are from the valence-band top, and states are counted down to −12 eV, or −17 for Cs 5p. A shell may have gaps between its marks, so its centre is a mean and needn't be a level. Weight in a distant band can pull a mark far out, and the centre too.", "The shares of the highest filled and the lowest empty state are means over any states that are degenerate with them. Those within 0.3 eV can differ, since a flatter band nearby can outweigh that state.", "The rest of the states lies in shells that aren't named, such as most elements' outer s, or in no orbital, as between the atoms. Most metals' empty p shells aren't projected on, so their neighbours' counts and shares take in part of that weight.", "The empty d shell of Cs isn't projected on, so the other atoms' shares take in part of that weight.", "These states are calculated without spin–orbit coupling, which would split Cs 5p and Pt 5d.", "The remaining notes are on the crystal's structure and ground state.", "In our tests on compounds of Rh, Ir, Pd, Pt or Au with oxygen or a halogen, the gap in r²SCAN was typically 30 to 50% narrower than HSE06's, which may itself be too wide.", "With spin–orbit coupling a gap in r²SCAN is usually too narrow, so it needn't be nearer the real one than the gap without."], "values": {"filled_shells": {"Cs 5p": {"electrons_per_atom": 6.0, "centre_eV": -5.27, "lower_mark_eV": -6.0, "upper_mark_eV": -4.1}, "Pt 5d": {"electrons_per_atom": 7.4, "centre_eV": -3.2, "lower_mark_eV": -6.3, "upper_mark_eV": -0.1}, "H 1s": {"electrons_per_atom": 0.3, "centre_eV": -8.58, "lower_mark_eV": -8.7, "upper_mark_eV": -6.0}, "F 2p": {"electrons_per_atom": 5.6, "centre_eV": -3.61, "lower_mark_eV": -6.5, "upper_mark_eV": -1.3}}, "shares_within_0.3_eV_of_the_valence_band_top_percent": {"F 2p": 49, "Pt 5d": 49, "the rest": 2}, "shares_within_0.3_eV_of_the_conduction_band_bottom_percent": {"Pt 5d": 56, "F 2p": 39, "the rest": 5}, "shares_of_the_highest_filled_state_percent": {"F 2p": 50, "Pt 5d": 49, "the rest": 1}, "shares_of_the_lowest_empty_state_percent": {"Pt 5d": 57, "F 2p": 36, "H 1s": 1, "the rest": 6}}, "structure": {"cell": {"a": 8.023, "b": 8.537, "c": 4.82, "beta": 115.46}, "sites": [["Cs", "2a", 0, 0, 0], ["Pt", "2a", 0, 0.4846, 0], ["H", "2b", 0, 0.6408, 0.5], ["F", "4c", 0.0725, 0.6479, 0.7633], ["F", "4c", 0.0776, 0.3288, 0.802], ["F", "4c", 0.2472, 0.4866, 0.3309]], "relaxed_in": "r²SCAN", "starting_structure": "a calculated one from the Alexandria database"}, "ground_state": {"method": "r²SCAN", "program": "our DFT code", "energy_above_hull_meV_per_atom": 32, "magnetic_order": "none"}, "notes_on_the_results": {"notes": ["The highest energy at which Cs 5p holds most of the states is −5.42 eV, with no empty range between that and the next filled states.", "The remaining notes are on the crystal's structure and ground state.", "The crystal's relaxation began in space group P1 with 9 atoms in the primitive cell, and ended within 0.03 Å of the higher symmetry of space group C2."]}, "run_times": {"this_property": ["Our DFT code, r²SCAN single point with density of states (9 atoms, 150 k-points, 1,300-point k-mesh for the density of states): 64 s on 16 vCPUs (Intel Xeon)."]}}